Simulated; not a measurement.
{"formula": "K2CdO2", "space_group": "Pbcn", "property": "electric field gradients and quadrupole couplings", "method": {"name": "r²SCAN", "program": "dft", "known_error": "In our tests on 74 crystals, 83 quadrupole couplings of various elements lay typically 10% from the measured ones, and within 25% four times in five, though small ones can be far off."}, "notes": ["The gradients are for atoms at rest. Vzz is the tensor's principal value of largest size. A coupling is the size of eQVzz/h, for the isotope's tabulated quadrupole moment Q (Stone, IAEA, INDC(NDS)-0833, 2021).", "The remaining notes are on the crystal's structure and ground state.", "The gap of an oxide of Zn, Cd, In or tetravalent Sn in r²SCAN is often half the real one."], "caution": "Some of these results are doubtful; see the notes after them.", "structure": {"cell": {"a": 9.974, "b": 6.173, "c": 6.196}, "sites": [["K", "8d", 0.1554, 0.102, 0.1087], ["Cd", "4c", 0, 0.5388, 0.25], ["O", "8d", 0.0992, 0.3003, 0.4794]], "relaxed_in": "r²SCAN", "starting_structure": "a measured one from the Crystallography Open Database"}, "values": {"sites": {"K": {"Vzz_1e21_V_per_m2": 4.02, "asymmetry": 0.26, "Vzz_axis": "at 80° to its shortest bond (to O)", "isotope": "39K", "quadrupole_coupling_size_MHz": 5.87, "highest_NQR_line_MHz": 2.97}, "Cd": {"Vzz_1e21_V_per_m2": -12.5, "asymmetry": 0.87}, "O": {"Vzz_1e21_V_per_m2": -5.07, "asymmetry": 0.76, "isotope": "17O", "quadrupole_coupling_size_MHz": 3.14, "highest_NQR_line_MHz": 0.864}}}, "ground_state": {"method": "r²SCAN", "program": "dft", "energy_above_hull_meV_per_atom": 0, "magnetic_order": "none"}, "notes_on_the_results": {"notes": ["Where the asymmetry is near 1, Vzz's sign and axis say little.", "The remaining notes are on the crystal's structure and ground state.", "Learned potentials relaxed some other structures of this formula and put them higher, and DFT didn't calculate them, so one may still be lower."]}, "run_times": {"this_property": ["r²SCAN single point with electric field gradients (20 atoms, 100 k-points): 23 s on 4 vCPUs (AMD EPYC)."]}}